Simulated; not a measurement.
{"formula": "KLiBe2Cl6", "space_group": "R-3", "property": "refractive index and optical absorption", "method": {"name": "r²SCAN+rVV10 by independent particles, moved to HSE06's gap, without excitons, local fields, phonons or spin–orbit coupling", "program": "dft", "known_error": "In our tests on 54 crystals with direct gaps over 1.2 eV, it missed the refractive index measured below the gap by 3% on average, while Abbe numbers were about a quarter too high, and absorption near the edge was often only half the measured."}, "notes": ["The onsets rest on HSE06's gap, which is too narrow in such halides, and leave out excitons, which lower a real edge and so take back part of that error. In our tests on five, that gap lay from 1.5 eV under the measured edge of absorption to 0.3 above it.", "The remaining notes are on the crystal's structure and ground state.", "The gap of a halide in r²SCAN+rVV10 is typically 25 to 35% too narrow, by our tests."], "values": {"refractive_index_at_long_wavelengths": 1.6, "electronic_permittivity": 2.57, "refractive_index_at_589_nm": 1.62, "refractive_index_at_589_nm_by_polarisation": {"across c": 1.64, "along c": 1.58}, "birefringence_at_long_wavelengths": 0.063, "birefringence_at_589_nm": 0.066, "abbe_number": 53, "onset_of_direct_absorption_at_1_per_μm_eV": 7.34, "onset_above_band_gap_eV": 0.07, "onset_of_direct_absorption_at_10_per_μm_eV": 7.76, "direct_absorption_at_589_nm_per_μm": 0, "efficiency_of_an_ideal_solar_cell_0.5_μm_thick_by_direct_absorption_percent": 0.0}, "structure": {"cell": {"a": 6.404, "c": 20.352}, "sites": [["K", "3a", 0, 0, 0], ["Li", "3b", 0, 0, 0.5], ["Be", "6c", 0, 0, 0.2378], ["Cl", "18f", 0.0142, 0.3896, 0.908]], "relaxed_in": "r²SCAN+rVV10", "starting_structure": "a calculated one from the Alexandria database"}, "ground_state": {"method": "r²SCAN+rVV10", "program": "dft", "energy_above_hull_meV_per_atom": 62, "magnetic_order": "none"}, "notes_on_the_results": {"notes": ["Every transition is moved up by 0.80 eV, which makes the least direct gap 7.30 eV, as in HSE06. The band gap in HSE06 is 7.26 eV, and without phonons nothing is absorbed between the two.", "The transition across r²SCAN+rVV10's least direct gap, at Γ, is allowed: its Kane energy 2|p|²/m is 3.81 eV, as a mean over polarisations (5.7 across c and 0.00 along c). That is summed over the 2 transitions within about 0.03 eV of the lowest.", "Some polarisation reaches 1 per μm at 7.32 eV, and at 7.53 eV all of them do, a spread of 0.21 eV. By axis, it is first reached at 7.32 eV across c and 7.53 eV along c.", "Up to 14 eV, the mean ε₂, smoothed by 0.1 eV, has peaks of 2.8 at 8.4 eV, 4.4 at 10.9 eV and 4.7 at 12.1 eV."]}, "run_times": {"this_property": ["HSE06 single point with band energies (10 atoms, 25 k-points, bands at 4 k-points): 13 s on 16 vCPUs (Intel Xeon).", "r²SCAN+rVV10 single point with independent-particle optics (10 atoms, 81 k-points, 81 bands, k·p interpolation between the k-points): 19 s on 4 vCPUs (Intel Xeon).", "r²SCAN+rVV10 single point with independent-particle optics (10 atoms, 81 k-points, 1 k-point for the optics, 32 empty bands): 17 s on 4 vCPUs (Intel Xeon).", "Together these used 5.9 vCPU-minutes."]}}